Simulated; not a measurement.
{"series": "Responses to fields and strains: HfO2 with n La on cation sites, n Al on cation sites and n anion vacancies, in a cell of 32 formula units, stress-free", "what_changes": "the number n", "about": "These values are gathered from the members' own records, and the series may have further members that aren't given here. A pair of members is compared in the methods that have both. The methods disagree on it if two put it in opposite orders, each by more than any stated margin, and it's otherwise too close to tell if one is within that margin. Signs are counted likewise. A percentage is null where the mean size is within the margin. Agreement between methods doesn't show that they're right.", "quantities": [{"quantity": "the polar phase's mean static permittivity", "methods_and_checks": ["DFT, for one domain at 0 K, from structures that the learned potential PET-MAD proposed. Each functional has its own relaxations. Against measurements, the static permittivity of stress-free cells in r²SCAN+rVV10 had errors of −31 to +145% (8 values) in HfO2 and its alloys and −11 to +27% (6 values) in ZrO2 and its alloys."], "members": [{"member": "n = 0 (Hf32O64)", "r²SCAN+rVV10": 20.9, "r²SCAN": 21.6, "PBEsol": 22.3, "LDA": 21.1, "HSE06": 20.8}, {"member": "n = 1 (Hf30LaAlO63)", "r²SCAN+rVV10": 21.3, "r²SCAN": 22.0, "PBEsol": 22.6, "LDA": 21.5, "HSE06": 21.3}, {"member": "n = 2 (Hf28La2Al2O62)", "note": "In every method the polar cell lies 26 to 33% of the way from the pure phase to the tetragonal phase, so its piezoelectric constants can be far from an undistorted one's.", "r²SCAN+rVV10": 24.2, "r²SCAN": 25.3, "PBEsol": 25.6, "LDA": 24.6, "HSE06": 24.5}], "agreement": {"margin": 0.2, "all methods": {"on_each_member's_sign": {"agree": 3, "disagree": 0}, "on_each_pair's_order": {"agree": 3, "disagree": 0}}, "r²SCAN against r²SCAN+rVV10": {"on_each_member's_sign": {"agree": 3, "disagree": 0}, "on_each_pair's_order": {"agree": 3, "disagree": 0}, "mean_difference": 0.833, "mean_absolute_difference_as_percent_of_the_mean_size": 3.8, "mean_absolute_difference_in_changes_between_members_as_percent_of_their_mean_size": 12.1}, "PBEsol against r²SCAN+rVV10": {"on_each_member's_sign": {"agree": 3, "disagree": 0}, "on_each_pair's_order": {"agree": 3, "disagree": 0}, "mean_difference": 1.37, "mean_absolute_difference_as_percent_of_the_mean_size": 6.2, "mean_absolute_difference_in_changes_between_members_as_percent_of_their_mean_size": 3.0}, "LDA against r²SCAN+rVV10": {"on_each_member's_sign": {"agree": 3, "disagree": 0}, "on_each_pair's_order": {"agree": 3, "disagree": 0}, "mean_difference": 0.267, "mean_absolute_difference_as_percent_of_the_mean_size": 1.2, "mean_absolute_difference_in_changes_between_members_as_percent_of_their_mean_size": 6.1}, "HSE06 against r²SCAN+rVV10": {"on_each_member's_sign": {"agree": 3, "disagree": 0}, "on_each_pair's_order": {"agree": 3, "disagree": 0}, "mean_difference": 0.0667, "mean_absolute_difference_as_percent_of_the_mean_size": 0.6, "mean_absolute_difference_in_changes_between_members_as_percent_of_their_mean_size": 12.1}}}, {"quantity": "the polar phase's e33, in C/m²", "methods_and_checks": ["DFT, for one domain at 0 K, from structures that the learned potential PET-MAD proposed. Each functional has its own relaxations. Signs are for an axis along the polarisation, as counted from the fluorite structure. This quantity wasn't checked against measurements in HfO2 or ZrO2."], "members": [{"member": "n = 0 (Hf32O64)", "r²SCAN+rVV10": -1.4, "r²SCAN": -1.27, "PBEsol": -1.34, "LDA": -1.47, "HSE06": -1.3}, {"member": "n = 1 (Hf30LaAlO63)", "r²SCAN+rVV10": -1.59, "r²SCAN": -1.39, "PBEsol": -1.5, "LDA": -1.75, "HSE06": -1.38}, {"member": "n = 2 (Hf28La2Al2O62)", "note": "In every method the polar cell lies 26 to 33% of the way from the pure phase to the tetragonal phase, so its piezoelectric constants can be far from an undistorted one's.", "r²SCAN": -1.68, "PBEsol": -1.49, "LDA": -1.47, "HSE06": -1.66}]}, {"quantity": "the polar phase's d33 with its plane clamped, in pm/V", "methods_and_checks": ["DFT, for one domain at 0 K, from structures that the learned potential PET-MAD proposed. Each functional has its own relaxations. Signs are for an axis along the polarisation, as counted from the fluorite structure. This quantity wasn't checked against measurements in HfO2 or ZrO2."], "members": [{"member": "n = 0 (Hf32O64)", "r²SCAN+rVV10": -3.42, "r²SCAN": -3.1, "PBEsol": -3.42, "LDA": -3.64, "HSE06": -3.11}, {"member": "n = 1 (Hf30LaAlO63)", "r²SCAN+rVV10": -4.4, "r²SCAN": -3.77, "PBEsol": -4.3, "LDA": -4.98, "HSE06": -3.67}, {"member": "n = 2 (Hf28La2Al2O62)", "note": "In every method the polar cell lies 26 to 33% of the way from the pure phase to the tetragonal phase, so its piezoelectric constants can be far from an undistorted one's.", "r²SCAN": -4.57, "PBEsol": -4.22, "LDA": -3.98, "HSE06": -4.5}]}, {"quantity": "the tetragonal phase's mean static permittivity", "methods_and_checks": ["DFT, for one domain at 0 K, from structures that the learned potential PET-MAD proposed. Each functional has its own relaxations. Against measurements, the static permittivity of stress-free cells in r²SCAN+rVV10 had errors of −31 to +145% (8 values) in HfO2 and its alloys and −11 to +27% (6 values) in ZrO2 and its alloys."], "members": [{"member": "n = 0 (Hf32O64)", "r²SCAN+rVV10": 79.6, "r²SCAN": 122.1, "PBEsol": 85.4, "LDA": 56.2, "HSE06": 81.3}, {"member": "n = 1 (Hf30LaAlO63)", "note": "In every method the tetragonal cell has distorted with the cell's own period, and only 38 to 42% of the Hf and Zr that could have eight bonds keep them. That can halve its permittivity.", "r²SCAN+rVV10": 27.3, "r²SCAN": 28.4, "PBEsol": 28.7, "LDA": 27.4, "HSE06": 27.4}, {"member": "n = 2 (Hf28La2Al2O62)", "note": "In every method the tetragonal cell has distorted with the cell's own period, and only 29 to 33% of the Hf and Zr that could have eight bonds keep them. That can halve its permittivity.", "r²SCAN+rVV10": 25.2, "r²SCAN": 26.4, "PBEsol": 26.7, "LDA": 25.1, "HSE06": 25.1}], "agreement": {"margin": 0.6, "all methods": {"on_each_member's_sign": {"agree": 3, "disagree": 0}, "on_each_pair's_order": {"agree": 3, "disagree": 0}}, "r²SCAN against r²SCAN+rVV10": {"on_each_member's_sign": {"agree": 3, "disagree": 0}, "on_each_pair's_order": {"agree": 3, "disagree": 0}, "mean_difference": 14.9, "mean_absolute_difference_as_percent_of_the_mean_size": 33.9, "mean_absolute_difference_in_changes_between_members_as_percent_of_their_mean_size": 76.1}, "PBEsol against r²SCAN+rVV10": {"on_each_member's_sign": {"agree": 3, "disagree": 0}, "on_each_pair's_order": {"agree": 3, "disagree": 0}, "mean_difference": 2.9, "mean_absolute_difference_as_percent_of_the_mean_size": 6.6, "mean_absolute_difference_in_changes_between_members_as_percent_of_their_mean_size": 8.1}, "LDA against r²SCAN+rVV10": {"on_each_member's_sign": {"agree": 3, "disagree": 0}, "on_each_pair's_order": {"agree": 3, "disagree": 0}, "mean_difference": -7.8, "mean_absolute_difference_as_percent_of_the_mean_size": 17.9, "mean_absolute_difference_in_changes_between_members_as_percent_of_their_mean_size": 43.2}, "HSE06 against r²SCAN+rVV10": {"on_each_member's_sign": {"agree": 3, "disagree": 0}, "on_each_pair's_order": {"agree": 3, "disagree": 0}, "mean_difference": 0.567, "mean_absolute_difference_as_percent_of_the_mean_size": 1.4, "mean_absolute_difference_in_changes_between_members_as_percent_of_their_mean_size": 3.3}}}, {"quantity": "the monoclinic phase's mean static permittivity", "methods_and_checks": ["DFT, for one domain at 0 K, from structures that the learned potential PET-MAD proposed. Each functional has its own relaxations. Against measurements, the static permittivity of stress-free cells in r²SCAN+rVV10 had errors of −31 to +145% (8 values) in HfO2 and its alloys and −11 to +27% (6 values) in ZrO2 and its alloys."], "members": [{"member": "n = 0 (Hf32O64)", "r²SCAN+rVV10": 17.3, "r²SCAN": 17.6, "PBEsol": 18.2, "LDA": 17.5, "HSE06": 17.0}, {"member": "n = 1 (Hf30LaAlO63)", "r²SCAN+rVV10": 18.0, "r²SCAN": 18.5, "PBEsol": 18.9, "LDA": 18.0, "HSE06": 17.9}, {"member": "n = 2 (Hf28La2Al2O62)", "note": "Its own record lists a doubt. The monoclinic phase's ions don't respond linearly to fields of ±1 MV/cm in r²SCAN+rVV10, so its linear values may hold only for much smaller ones.", "r²SCAN+rVV10": 20.8, "r²SCAN": 20.1, "PBEsol": 20.3, "LDA": 19.3, "HSE06": 18.4}], "agreement": {"margin": 0.2, "all methods": {"on_each_member's_sign": {"agree": 3, "disagree": 0}, "on_each_pair's_order": {"agree": 3, "disagree": 0}}, "r²SCAN against r²SCAN+rVV10": {"on_each_member's_sign": {"agree": 3, "disagree": 0}, "on_each_pair's_order": {"agree": 3, "disagree": 0}, "mean_difference": 0.0333, "mean_absolute_difference_as_percent_of_the_mean_size": 2.7, "mean_absolute_difference_in_changes_between_members_as_percent_of_their_mean_size": 34.3}, "PBEsol against r²SCAN+rVV10": {"on_each_member's_sign": {"agree": 3, "disagree": 0}, "on_each_pair's_order": {"agree": 3, "disagree": 0}, "mean_difference": 0.433, "mean_absolute_difference_as_percent_of_the_mean_size": 4.1, "mean_absolute_difference_in_changes_between_members_as_percent_of_their_mean_size": 40.0}, "LDA against r²SCAN+rVV10": {"on_each_member's_sign": {"agree": 3, "disagree": 0}, "on_each_pair's_order": {"agree": 3, "disagree": 0}, "mean_difference": -0.433, "mean_absolute_difference_as_percent_of_the_mean_size": 3.0, "mean_absolute_difference_in_changes_between_members_as_percent_of_their_mean_size": 48.6}, "HSE06 against r²SCAN+rVV10": {"on_each_member's_sign": {"agree": 3, "disagree": 0}, "on_each_pair's_order": {"agree": 3, "disagree": 0}, "mean_difference": -0.933, "mean_absolute_difference_as_percent_of_the_mean_size": 5.0, "mean_absolute_difference_in_changes_between_members_as_percent_of_their_mean_size": 65.7}}}]}